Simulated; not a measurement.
{"formula": "Y2TiMnSi2", "space_group": "P-4m2", "property": "optical response and colour of a metal", "method": {"name": "r²SCAN", "program": "dft", "known_error": "In our tests on 21 metals, its reflectance near 633 nm missed the measured one by 4 percentage points in the median, but by 19 to 28 in copper, TiN and AuAl₂, and in an earlier test by 38 in VN."}, "notes": ["The spectrum is that of independent particles, without local fields or spin–orbit coupling. The free electrons' damping isn't calculated, but taken as 0.1 eV. The transitions between bands are smeared by 0.1 eV, and their lifetimes, which would smooth peaks and dips, are left out.", "A reflectance is a flat surface's at normal incidence, and the colour is that of its mirror reflection in daylight. They and ε are means over polarisations. The film is free-standing and has that mean ε, and the sunlight is AM1.5G. The sphere is far smaller than the wavelength, and a value for a range is a mean over photon energy.", "These are the figures of the magnetic order that is given, and can change much with that order. The plasma energy and colour can be far off if the moments are false.", "The lowest plasmon is taken as the first energy at which ε₁ rises through zero with an ε₂ under 2, or under 5 if that zero is sharp. The strongest peak of energy loss can lie far higher. Over 8 eV ε₁ often grazes zero, so the plasmon can be many eV wide, and another zero could have counted. Its energy hasn't been tested against measurement.", "The remaining notes are on the crystal's structure and ground state.", "r²SCAN can give a metal moments that are too large, or that the real one lacks, and can choose the wrong order."], "structure": {"cell": {"a": 4.023, "c": 7.402}, "sites": [["Y", "2g", 0, 0.5, 0.344], ["Ti", "1a", 0, 0, 0], ["Mn", "1b", 0.5, 0.5, 0], ["Si", "2g", 0, 0.5, 0.7709]], "relaxed_in": "r²SCAN", "starting_structure": "a calculated one from the Open Quantum Materials Database"}, "values": {"unscreened_plasma_energy_of_free_electrons_eV": 2.1, "least_unscreened_plasma_energy_over_polarisations_eV": 1.38, "polarisation_of_plasmon_and_onset": "across c", "lowest_plasmon_eV": 15.4, "interband_onset_eV": null, "reflectance_percent": {"450 nm": 45, "550 nm": 45, "633 nm": 45, "650 nm": 46}, "permittivity_at_633_nm": {"ε1": 5.7, "ε2": 16}, "interband_ε2": {"0.5 eV": 25, "0.75 eV": 27, "1 eV": 19, "1.25 eV": 20, "1.5 eV": 18, "2 eV": 15, "3 eV": 12, "5 eV": 7.3}, "colour_CIELAB": {"L*": 73, "a*": 0, "b*": 1, "C*": 1}, "sunlight_absorbed_by_an_opaque_piece_percent": 53, "daylight_through_a_10_nm_film_percent": 29, "width_of_hyperbolic_range_eV": 0.0, "absorption_of_a_small_sphere_in_water_um2_per_um3": {"400 to 700 nm": 15, "700 to 1350 nm": 5.4}, "mean_interband_ε2_from_800_to_2500_nm": 22}, "ground_state": {"method": "r²SCAN", "program": "dft", "energy_above_hull_meV_per_atom": 0, "magnetic_order": "ferrimagnetic"}, "notes_on_the_results": {"notes": ["The free electrons' plasma energy is 2.10 eV (2.4 across c and 1.4 along c). The plasmon is given for light polarised across c, where the crystal conducts best. That polarisation's ε₁ first rises through zero at 0.52 eV, but with an ε₂ of 29 that is too damped to count as a plasmon. The lowest zero that is sharp, or has little loss, is the plasmon at 15.40 eV.", "For light polarised across c, the ε₂ of the transitions between bands is already over 1 at 0.3 eV, the lowest energy that is looked at, so no onset is given. A clear window, in which it stays under 1 just above the plasmon, is looked for only where the plasmon lies under 5 eV.", "The absorption of a small sphere of it in water has no strong, clear peak between 0.5 and 5 eV, but rises to 57 μm² per μm³ by 5 eV. The sphere's plasmon needs ε₁ near −3.5 and a small ε₂.", "From 5.43 eV to 5.83 eV, ε₁ is negative for one polarisation and positive for another, and that is the widest of several such stretches. But to count as hyperbolic it has to be larger in size than ε₂ in both, and no such range is 0.05 eV wide. Within that stretch it comes nearest at 5.48 eV, where ε is 0.72 + 7.4i across c and −0.17 + 7.8i along c."]}, "run_times": {"this_property": ["r²SCAN single point with independent-particle optics (6 atoms, 720 k-points, 180-point k-mesh for the optics, 85 bands, k·p interpolation between the k-points, spin-polarised): 1.9 min on 4 vCPUs (AMD EPYC)."]}}